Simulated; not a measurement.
{"formula": "Tl4HgI6", "space_group": "P4/mnc", "property": "lattice thermal conductivity", "of": {"temperature_K": 300}, "method": {"name": "the phonons' Boltzmann equation with three-phonon, four-phonon and isotope scattering, and wave-like tunnelling between branches, on forces from r²SCAN+rVV10", "program": "The DFT code, phono3py 4.13 and FourPhonon 1.3, with our own scripts for the force constants", "known_error": "In our tests near 300 K, some in PBEsol, crystals that were too anharmonic for this method or had imaginary modes came out at 0.3 to 4 times the measured value."}, "notes": ["Wavevectors q are in the reciprocal axes of the conventional cell.", "The vibrations are calculated without spin–orbit coupling, which can shift them with such heavy atoms.", "The remaining notes are on the crystal's structure and ground state.", "Without spin–orbit coupling, the gap in r²SCAN+rVV10 of a halide of Tl or Pb is typically about 10% too narrow."], "caution": "Some of these results are doubtful; see the notes after them.", "values": {"conductivity_W_per_m_K": null}, "structure": {"cell": {"a": 9.321, "c": 9.296}, "sites": [["Tl", "8g", 0.1458, 0.6458, 0.25], ["Hg", "2a", 0, 0, 0], ["I", "4e", 0, 0, 0.2917], ["I", "8h", 0.1444, 0.327, 0]], "relaxed_in": "r²SCAN+rVV10", "starting_structure": "a measured one from the Crystallography Open Database"}, "ground_state": {"method": "r²SCAN+rVV10", "program": "dft", "energy_above_hull_meV_per_atom": 0, "magnetic_order": "none"}, "notes_on_the_results": {"notes": ["The conductivity isn't settled, since at 300 K the calculated widths of its phonons are on average 46.4% of their frequencies, counting none as over 100%, and we trust this perturbation theory only up to 8%. Without four-phonon scattering, whose calculated rates are unsure once they are so high, the mean width would be 19.0%. The fitted force constants give no imaginary phonon.", "The solution itself came to 0.11 W/(m K), as a mean over directions. That and the figures below may be far off, and count as no values. In our tests, crystals that were too anharmonic mostly came out at 0.4 to 0.9 times their measured conductivities, but CuI at 4 times. The force constants were fitted to the forces in 62 randomly displaced supercells, with Born charges found by perturbation theory with r²SCAN.", "By direction, the solution came to 0.10 W/(m K) in the plane of a and b, and 0.13 along c.", "The heat capacity is 1.12 MJ/(m³ K). In displacements as large as classical thermal motion's, the cubic forces are 26% of the harmonic ones. The strongest bonds set that figure, which says little of a loosely held atom. Over all the modes, most of which carry little heat, the phonons' widths are on average 46.4% of their frequencies, and would be 19.0% without four-phonon scattering. Four-phonon collisions make 50% of the scattering of those that carry the heat.", "Half of the heat is carried by phonons below 33 cm⁻¹, and nine tenths below 69, in a spectrum that reaches 178 and whose widest gap runs from 123 to 174. Half is carried by free paths of over 0.35 nm, in modes that hold 4.1% of the heat capacity. Half is carried by phonons that are faster than 0.51 km/s, and half by those that live longer than 0.79 ps. These medians follow whichever modes still carry the heat, so more scattering can raise them.", "By frequency, in steps of 10 cm⁻¹ from zero, the shares of the heat are 5, 19, 20, 25, 13, 5, 4, 4 and 2%, with 3% above 90. By branch, counted from the lowest at each wavevector, the first 6 carry 5, 0, 2, 0, 16 and 1%, and the other 60 together 75%.", "These are the 8 modes with the largest shares of the heat on this mesh of 343 wavevectors, each with its number of equivalent wavevectors, its frequency, speed and lifetime, and their joint share: branch 5 at q = (0, 0, 1/7), ×2, 11 cm⁻¹, 2.1 km/s, 6.2 ps, 8.8%; branch 1 at q = (1/7, 0, 0), ×4, 6 cm⁻¹, 1.1 km/s, 3.3 ps, 2.9%; branch 9 at q = (1/7, 0, 2/7), ×8, 24 cm⁻¹, 1.6 km/s, 1.1 ps, 2.3%; branch 7 at q = (1/7, 1/7, 1/7), ×8, 19 cm⁻¹, 1.8 km/s, 0.55 ps, 1.9%; branch 21 at q = (3/7, 2/7, 0), ×8, 36 cm⁻¹, 1.3 km/s, 1.1 ps, 1.5%; branch 3 at q = (1/7, 1/7, 1/7), ×8, 10 cm⁻¹, 1.1 km/s, 1.1 ps, 1.3%; branch 21 at q = (2/7, 1/7, 3/7), ×16, 38 cm⁻¹, 0.96 km/s, 0.82 ps, 1.2%; branch 9 at q = (1/7, 1/7, 2/7), ×8, 26 cm⁻¹, 1.3 km/s, 0.79 ps, 1.2%. The modes nearest Γ also stand for the longer waves that the mesh misses, so their shares, and those of the lowest frequencies, depend on the mesh. The four-phonon rates are sampled at random, so the lifetime and share of a mode that is scattered mostly that way can be far off.", "It would be 57% higher without four-phonon scattering, the same with one isotope of each element, and the same by relaxation times. Tunnelling between modes gives 84% of it, or 0.09 W/(m K), which is left out of the shares of the heat above. In grains of 100 nm, whose walls scatter every phonon, it is 0.11 W/(m K), or 100% as much. That includes 0.09 W/(m K) of tunnelling, which was calculated again with the walls' scattering added to the modes' widths. Of the heat in those grains, tunnelling aside, half is carried below 34 cm⁻¹ and nine tenths below 69, and the lowest three branches carry 7%. With tunnelling, the conductivity within such a grain is 0.10 W/(m K) along a, 0.10 along b and 0.13 along c. Tunnelling isn't calculated again for the mean values without four-phonon scattering and with one isotope of each element, but is held at 0.09 W/(m K).", "By the fitted force constants, the lowest optical mode at Γ is 8 cm⁻¹, moving the atoms mostly perpendicular to c, with 78% of its kinetic energy on Hg and 18% on Tl; and the lowest mode of the waves that double the cell, at M, is 9 cm⁻¹, with 71% of its kinetic energy on Hg and 25% on Tl. Under 40 cm⁻¹ the fit can be off by tens of cm⁻¹, and can hide a weak instability. A mode can be low because its atoms are heavy, so these shares needn't show which atom is held most loosely.", "At 300 K its phonons are strongly damped. Heat then also shifts their frequencies, which is left out, and can change the value by a third or more.", "In its harmonic spectrum, by frozen waves, a mode at Γ or on the zone's boundary is too soft, beside the calculation's noise, to be sure of its frequency or that it's real.", "The remaining notes are on the crystal's structure and ground state.", "The crystal's relaxation began in space group P4nc with 22 atoms in the primitive cell, and ended within 0.03 Å of the higher symmetry of space group P4/mnc."]}, "run_times": {"this_property": ["Drawing of randomly displaced supercells: 2 s on 4 vCPUs (AMD EPYC).", "r²SCAN+rVV10 single point, 66 runs: from 11 s (88 atoms, 2 k-points) to 1.8 min (110 atoms, 2×2×2 k-mesh) on 16 vCPUs, summing to 47 min.", "r²SCAN DFPT permittivity and Born charges with their ground state (22 atoms, 36 k-points, further k-points of its own for the field's response): 94 s on 16 vCPUs (AMD EPYC).", "phono3py and FourPhonon, phonon Boltzmann transport with three-phonon scattering and randomly sampled four-phonon processes, after a fit of force constants to given forces (22 atoms, 343 three-phonon q-points): 3.5 min on 16 vCPUs (AMD EPYC).", "Together these used 14 vCPU-hours."]}}